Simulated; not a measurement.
{"formula": "K2TlCrCl6", "space_group": "P2_1/c", "property": "relaxed structure and formation energy", "method": {"name": "r²SCAN+U+rVV10 (U = 1 eV on Cr)", "program": "our DFT code", "known_error": "On oxides and halides with a U in our tests, it missed measured formation enthalpies by 0.03 eV per atom and volumes by 2% on average. Its competing phases and elements may have used any of our builds. Put on one zero, their energies agreed within 0.13 meV per atom in nine of ten, but about one magnetic run in fifty ended in another state."}, "notes": ["A learned potential took the relaxation's first steps, and DFT finished it. No distortion of lower symmetry was looked for, except any that an order of spins or orbitals brings, so the crystal may be unstable against one.", "The values with spin–orbit coupling rest on a further run, with no atom moved and the spins started along c. All the others leave it out. In our tests on six compounds, our DFT code and VASP differed by 0.01 eV per atom on average in the coupling's effect on the formation energy.", "The hull is built from a list of measured and predicted phases of these elements, in the same method. Most of those were relaxed by a learned potential and then loosely by DFT, which in a few left the potential's cell as it was.", "The energies of the metals with a U, and of O₂, F₂ and Cl₂, each have a shift that is fitted to measured formation enthalpies.", "A label such as Cl1 counts that element's sites, in the structure's order.", "The formation energy is relative to bcc K, hcp Tl, Cr's fitted energy and Cl₂'s fitted energy.", "Our list of phases has no other structure of this formula, so none was compared.", "Its gap is called direct or indirect in the zone of the magnetic cell, which is twice as large as the crystal's primitive cell and folds its bands.", "In our tests on five chlorides and bromides, the gap in r²SCAN with a U was up to 1.5 eV too narrow.", "r²SCAN+U+rVV10 can choose the wrong magnetic order, or give one to a crystal that really has none."], "values": {"formation_energy_eV_per_atom": -1.707, "energy_above_hull_meV_per_atom": 30, "band_gap_eV": 2.52, "gap_is_direct": false, "least_direct_gap_eV": 2.55, "density_g_per_cm3": 3.31, "volume_Å3_per_atom": 27.43, "magnetic_order": "antiferromagnetic", "kind_of_order_is_decided_in_this_method": true, "net_moment_μB_per_formula_unit": 0.0, "formation_energy_with_spin_orbit_eV_per_atom": -1.689, "band_gap_with_spin_orbit_eV": 2.49, "dimensions_of_bonding": 3, "is_polar": false, "nearest_neighbours_Å": {"Cr–Cl": 2.36, "Tl–Cl": 3.05, "K–Cl": 3.08}, "neighbours": {"K": "8 Cl at 3.08 to 3.63 Å [1 more Cl at 4.22 Å]", "Tl": "6 Cl (2 at 3.05, 2 at 3.08 and 2 at 3.11 Å) [TlCl₆ octahedron, angles 86 to 94°]", "Cr": "6 Cl (2 at 2.36, 2 at 2.37 and 2 at 2.38 Å) [CrCl₆ octahedron]", "Cl1": "1 Cr at 2.36 Å, 1 Tl at 3.05 Å and 2 K at 3.08 and 3.09 Å", "Cl2": "1 Cr at 2.37 Å, 1 Tl at 3.08 Å and 3 K (1 at 3.09, 1 at 3.29 and 1 at 3.56 Å)", "Cl3": "1 Cr at 2.38 Å, 1 Tl at 3.11 Å and 3 K (1 at 3.18, 1 at 3.30 and 1 at 3.63 Å)"}, "lowest_mixture_of_other_formulas": [{"formula": "K3CrCl6", "space_group": "P2_1/c", "share_of_atoms": 0.667, "formation_energy_eV_per_atom": -1.957, "structure_is_by_analogy": true}, {"formula": "Tl3Cr2Cl9", "space_group": "P6_3/mmc", "share_of_atoms": 0.233, "formation_energy_eV_per_atom": -1.353, "structure_is_from": "Alexandria"}, {"formula": "TlCl", "space_group": "Pm-3m", "share_of_atoms": 0.1, "formation_energy_eV_per_atom": -1.158, "structure_is_from": "the Materials Project"}], "energy_above_that_mixture_meV_per_atom": 30}, "structure": {"cell": {"a": 7.002, "b": 7.67, "c": 12.527, "beta": 125.37}, "sites": [["K", "4e", 0.287, 0.0856, 0.7522], ["Tl", "2a", 0, 0, 0], ["Cr", "2d", 0.5, 0, 0.5], ["Cl", "4e", 0.1659, 0.0408, 0.2841], ["Cl", "4e", 0.2688, 0.6566, 0.0495], ["Cl", "4e", 0.4173, 0.2337, 0.0632]], "relaxed_in": "r²SCAN+U+rVV10 (U = 1 eV on Cr)", "before_relaxation": {"source": "a calculated one from the Alexandria database", "space_group": "P2_1/c", "cell": {"a": 7.306, "b": 7.662, "c": 12.727, "beta": 124.54}, "sites": [["K", "4e", 0.277, 0.0736, 0.7525], ["Tl", "2a", 0, 0, 0], ["Cr", "2d", 0.5, 0, 0.5], ["Cl", "4e", 0.1797, 0.0348, 0.2887], ["Cl", "4e", 0.2882, 0.6661, 0.0528], ["Cl", "4e", 0.4059, 0.2385, 0.0611]]}}, "notes_on_the_results": {"notes": ["Through its 6 Cl, Tl shares corners with 6 Cr. Through its 6 Cl, Cr shares corners with 6 Tl. That count leaves out K.", "The spins lie 7.0 Å or more apart and hardly couple, so they would be paramagnetic at all but the lowest temperatures.", "Occupations of the d shells' natural orbitals, out of 1 for each spin, with U = 1 eV on Cr: Cr, majority 0.99, 0.98 × 2, 0.38, 0.37 and minority 0.25 × 2, 0.08 × 3."]}, "run_times": {"relaxation_and_ground_state": ["The learned potential PET-OMat, first guess at the structure, which DFT may not use (20 atoms): 9 s on 4 vCPUs (Intel Xeon).", "Our DFT code, r²SCAN+U+rVV10 single point, 10 runs (spin-polarised): from 11 s (20 atoms, 24 k-points, light settings) to 21 s (40 atoms, 12 k-points, light settings) on 16 vCPUs (Intel Xeon), summing to 2.5 min.", "Our DFT code, r²SCAN+U+rVV10 single point (20 atoms, 24 k-points, light settings): 25 s on 4 vCPUs (Intel Xeon).", "Our DFT code, r²SCAN+U+rVV10 relaxation, 4 runs (spin-polarised): from 27 s (20 atoms, 72 k-points, 2 steps) to 46 s (40 atoms, 36 k-points, 2 steps) on 16 vCPUs (Intel Xeon), summing to 2.4 min.", "Our DFT code, r²SCAN+U+rVV10 single point with band energies, 3 runs (40 atoms, spin-polarised): from 38 s (9 k-points, bands at 12 k-points) to 85 s (36 k-points, bands at 56 k-points) on 16 vCPUs (Intel Xeon), summing to 3.4 min.", "Our DFT code, r²SCAN+U+rVV10+SOC single point with band energies (40 atoms, 9 k-points, bands at 12 k-points): 1.7 min on 16 vCPUs (Intel Xeon).", "Together these used 2.7 vCPU-hours."]}}